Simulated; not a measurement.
{"formula": "C17H20O2", "space_group": "P-1", "property": "electric field gradients and quadrupole couplings", "method": {"name": "r²SCAN+rVV10", "program": "dft", "known_error": "In our tests on 74 crystals, 83 quadrupole couplings of various elements lay typically 10% from the measured ones, and within 25% four times in five, though small ones can be far off."}, "notes": ["The gradients are for atoms at rest. Vzz is the tensor's principal value of largest size. A coupling is the size of eQVzz/h, for the isotope's tabulated quadrupole moment Q (Stone, IAEA, INDC(NDS)-0833, 2021). A site's number counts its element's sites in the structure's order.", "Our tests had no ²H. Where water or a CH₃, NH₃ or NH₄ group turns, a measured coupling is an average, and can be far smaller.", "The remaining notes are on the crystal's structure and ground state.", "In a crystal of molecules, the gap in r²SCAN+rVV10 was typically 35 to 45% narrower than by G₀W₀ in our tests."], "caution": "Some of these results are doubtful; see the notes after them.", "values": {"sites": {"C1": {"Vzz_1e21_V_per_m2": -3.77, "asymmetry": 0.38}, "C2": {"Vzz_1e21_V_per_m2": -0.5, "asymmetry": 0.49}, "C3": {"Vzz_1e21_V_per_m2": 2.23, "asymmetry": 0.83}, "C4": {"Vzz_1e21_V_per_m2": -0.51, "asymmetry": 0.5}, "C5": {"Vzz_1e21_V_per_m2": 2.11, "asymmetry": 0.34}, "C6": {"Vzz_1e21_V_per_m2": 0.51, "asymmetry": 0.95}, "C7": {"Vzz_1e21_V_per_m2": 0.85, "asymmetry": 0.88}, "C8": {"Vzz_1e21_V_per_m2": 3.84, "asymmetry": 0.29}, "C9": {"Vzz_1e21_V_per_m2": 2.23, "asymmetry": 0.22}, "C10": {"Vzz_1e21_V_per_m2": -3.86, "asymmetry": 0.28}, "C11": {"Vzz_1e21_V_per_m2": 0.95, "asymmetry": 0.7}, "C12": {"Vzz_1e21_V_per_m2": 3.04, "asymmetry": 0.1}, "C13": {"Vzz_1e21_V_per_m2": -0.41, "asymmetry": 0.85}, "C14": {"Vzz_1e21_V_per_m2": 3.15, "asymmetry": 0.21}, "C15": {"Vzz_1e21_V_per_m2": -0.28, "asymmetry": 0.74}, "C16": {"Vzz_1e21_V_per_m2": 2.66, "asymmetry": 0.14}, "C17": {"Vzz_1e21_V_per_m2": -0.54, "asymmetry": 0.87}, "H1": {"Vzz_1e21_V_per_m2": 2.77, "asymmetry": 0.02, "isotope": "2H", "quadrupole_coupling_size_MHz": 0.191, "highest_NQR_line_MHz": 0.144}, "H2": {"Vzz_1e21_V_per_m2": 2.75, "asymmetry": 0.03, "isotope": "2H", "quadrupole_coupling_size_MHz": 0.19, "highest_NQR_line_MHz": 0.144}, "H3": {"Vzz_1e21_V_per_m2": 2.73, "asymmetry": 0.03, "isotope": "2H", "quadrupole_coupling_size_MHz": 0.189, "highest_NQR_line_MHz": 0.143}, "H4": {"Vzz_1e21_V_per_m2": 2.9, "asymmetry": 0.07, "isotope": "2H", "quadrupole_coupling_size_MHz": 0.2, "highest_NQR_line_MHz": 0.154}, "H5": {"Vzz_1e21_V_per_m2": 2.78, "asymmetry": 0.03, "isotope": "2H", "quadrupole_coupling_size_MHz": 0.192, "highest_NQR_line_MHz": 0.145}, "H6": {"Vzz_1e21_V_per_m2": 2.74, "asymmetry": 0.04, "isotope": "2H", "quadrupole_coupling_size_MHz": 0.19, "highest_NQR_line_MHz": 0.144}, "H7": {"Vzz_1e21_V_per_m2": 2.69, "asymmetry": 0.04, "isotope": "2H", "quadrupole_coupling_size_MHz": 0.186, "highest_NQR_line_MHz": 0.141}, "H8": {"Vzz_1e21_V_per_m2": 2.74, "asymmetry": 0.03, "isotope": "2H", "quadrupole_coupling_size_MHz": 0.189, "highest_NQR_line_MHz": 0.143}, "H9": {"Vzz_1e21_V_per_m2": 2.65, "asymmetry": 0.02, "isotope": "2H", "quadrupole_coupling_size_MHz": 0.183, "highest_NQR_line_MHz": 0.138}, "H10": {"Vzz_1e21_V_per_m2": 2.64, "asymmetry": 0.06, "isotope": "2H", "quadrupole_coupling_size_MHz": 0.183, "highest_NQR_line_MHz": 0.14}, "H11": {"Vzz_1e21_V_per_m2": 2.87, "asymmetry": 0.06, "isotope": "2H", "quadrupole_coupling_size_MHz": 0.199, "highest_NQR_line_MHz": 0.152}, "H12": {"Vzz_1e21_V_per_m2": 2.74, "asymmetry": 0.04, "isotope": "2H", "quadrupole_coupling_size_MHz": 0.189, "highest_NQR_line_MHz": 0.144}, "H13": {"Vzz_1e21_V_per_m2": 2.74, "asymmetry": 0.02, "isotope": "2H", "quadrupole_coupling_size_MHz": 0.189, "highest_NQR_line_MHz": 0.143}, "H14": {"Vzz_1e21_V_per_m2": 2.71, "asymmetry": 0.02, "isotope": "2H", "quadrupole_coupling_size_MHz": 0.187, "highest_NQR_line_MHz": 0.141}, "H15": {"Vzz_1e21_V_per_m2": 2.72, "asymmetry": 0.02, "isotope": "2H", "quadrupole_coupling_size_MHz": 0.188, "highest_NQR_line_MHz": 0.142}, "H16": {"Vzz_1e21_V_per_m2": 2.74, "asymmetry": 0.02, "isotope": "2H", "quadrupole_coupling_size_MHz": 0.19, "highest_NQR_line_MHz": 0.143}, "H17": {"Vzz_1e21_V_per_m2": 2.9, "asymmetry": 0.07, "isotope": "2H", "quadrupole_coupling_size_MHz": 0.201, "highest_NQR_line_MHz": 0.154}, "H18": {"Vzz_1e21_V_per_m2": 2.73, "asymmetry": 0.03, "isotope": "2H", "quadrupole_coupling_size_MHz": 0.188, "highest_NQR_line_MHz": 0.143}, "H19": {"Vzz_1e21_V_per_m2": 2.72, "asymmetry": 0.02, "isotope": "2H", "quadrupole_coupling_size_MHz": 0.188, "highest_NQR_line_MHz": 0.142}, "H20": {"Vzz_1e21_V_per_m2": 2.82, "asymmetry": 0.07, "isotope": "2H", "quadrupole_coupling_size_MHz": 0.195, "highest_NQR_line_MHz": 0.15}, "O1": {"Vzz_1e21_V_per_m2": 15.0, "asymmetry": 0.12, "Vzz_axis": "at 27° to its shortest bond (to C)", "isotope": "17O", "quadrupole_coupling_size_MHz": 9.26, "highest_NQR_line_MHz": 2.77}, "O2": {"Vzz_1e21_V_per_m2": -14.3, "asymmetry": 0.08, "Vzz_axis": "at 89° to its shortest bond (to C)", "isotope": "17O", "quadrupole_coupling_size_MHz": 8.84, "highest_NQR_line_MHz": 2.65}}}, "structure": {"cell": {"a": 6.603, "b": 9.083, "c": 11.12, "alpha": 92.97, "beta": 101.51, "gamma": 104.4}, "sites": [["C", "2i", 0.0277, 0.4473, 0.2244], ["C", "2i", 0.0388, 0.0702, 0.3288], ["C", "2i", 0.0494, 0.7153, 0.009], ["C", "2i", 0.0527, 0.1042, 0.6875], ["C", "2i", 0.0583, 0.5226, 0.3413], ["C", "2i", 0.0833, 0.1847, 0.8167], ["C", "2i", 0.1137, 0.8158, 0.13], ["C", "2i", 0.1548, 0.3472, 0.0553], ["C", "2i", 0.1999, 0.433, 0.1734], ["C", "2i", 0.2255, 0.6871, 0.959], ["C", "2i", 0.2402, 0.9783, 0.1104], ["C", "2i", 0.2662, 0.5885, 0.4072], ["C", "2i", 0.2791, 0.1262, 0.3877], ["C", "2i", 0.4085, 0.5012, 0.2417], ["C", "2i", 0.4251, 0.0394, 0.3429], ["C", "2i", 0.4413, 0.5788, 0.3571], ["C", "2i", 0.444, 0.0494, 0.2091], ["H", "2i", 0.0022, 0.1149, 0.2399], ["H", "2i", 0.0454, 0.8787, 0.6119], ["H", "2i", 0.0442, 0.8443, 0.3813], ["H", "2i", 0.0795, 0.4691, 0.6223], ["H", "2i", 0.1315, 0.052, 0.102], ["H", "2i", 0.1727, 0.3037, 0.8168], ["H", "2i", 0.1907, 0.1353, 0.8806], ["H", "2i", 0.2125, 0.1308, 0.667], ["H", "2i", 0.2242, 0.767, 0.1927], ["H", "2i", 0.2907, 0.3313, 0.0201], ["H", "2i", 0.2931, 0.6491, 0.498], ["H", "2i", 0.2886, 0.975, 0.022], ["H", "2i", 0.2982, 0.1187, 0.4872], ["H", "2i", 0.3354, 0.2478, 0.3764], ["H", "2i", 0.3753, 0.9192, 0.3597], ["H", "2i", 0.4138, 0.9165, 0.5982], ["H", "2i", 0.3977, 0.3685, 0.5902], ["H", "2i", 0.4339, 0.0073, 0.8069], ["H", "2i", 0.5032, 0.1694, 0.1945], ["H", "2i", 0.4583, 0.5094, 0.7982], ["O", "2i", 0.1772, 0.6113, 0.841], ["O", "2i", 0.413, 0.7244, 0.0111]], "relaxed_in": "r²SCAN+rVV10", "starting_structure": "a measured one from the Crystallography Open Database"}, "ground_state": {"method": "r²SCAN+rVV10", "program": "dft", "energy_above_hull_meV_per_atom": 130, "magnetic_order": "none"}, "notes_on_the_results": {"notes": ["By Löwdin's projections, O1's p orbital along the axis of Vzz holds 1.27 electrons, and the two across it 1.70 each on average; O2's p orbital along the axis of Vzz holds 1.80 electrons, and the two across it 1.48 each on average. These counts move charge from anions to cations, so they compare only between sites with like neighbours, and to about 0.03 electron. In our tests such counts followed large changes of a gradient, but not always those of about 10%.", "Where the asymmetry is near 1, Vzz's sign and axis say little.", "The remaining notes are on the crystal's structure and ground state.", "Its volume ends 8% smaller than in the measured structure from which it began. The calculation leaves out thermal and zero-point expansion."]}, "run_times": {"this_property": ["r²SCAN+rVV10 single point with electric field gradients (78 atoms, 72 k-points): 30 s on 16 vCPUs (AMD EPYC).", "r²SCAN+rVV10 single point (78 atoms, 72 k-points): 60 s on 16 vCPUs (AMD EPYC).", "Together these used 24 vCPU-minutes."]}}